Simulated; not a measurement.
{"formula": "AlSnAsO6", "space_group": "P-31c", "property": "spin–orbit splittings at the band edges", "method": {"name": "r²SCAN with spin–orbit coupling", "program": "dft", "known_error": "In our tests on 11 semiconductors with no atom heavier than tellurium, r²SCAN's split-off energies were typically 5% under the measured ones (in Carrier and Wei, arXiv:cond-mat/0403409), while its gaps are usually too narrow, and its spin splittings have had only one test against measurement (Sakano et al., arXiv:1205.3005)."}, "notes": ["The bands, and so the gap, were made self-consistent with spin–orbit coupling, with no atom moved.", "The crystal has an inversion, which with time reversal keeps every level twofold, so no band's spins are split.", "The remaining notes are on the crystal's structure and ground state.", "The gap in r²SCAN is typically 20 to 30% too narrow, by our tests."], "structure": {"cell": {"a": 4.817, "c": 8.808}, "sites": [["Al", "2c", "1/3", "2/3", 0.25], ["Sn", "2b", 0, 0, 0], ["As", "2d", "2/3", "1/3", 0.25], ["O", "12i", 0.0083, 0.3596, 0.6356]], "relaxed_in": "r²SCAN", "starting_structure": "a calculated one from the Alexandria database"}, "values": {"r²SCAN_gap_without_the_coupling_eV": 2.6, "r²SCAN_gap_with_the_coupling_eV": 2.6, "valence_top_at": "M", "conduction_bottom_at": "Γ", "valence_spin_splitting_meV": 0, "valence_spin_splitting_coefficient_α_eV_Å": 0, "conduction_spin_splitting_meV": 0, "conduction_spin_splitting_coefficient_α_eV_Å": 0}, "ground_state": {"method": "r²SCAN", "program": "dft", "energy_above_hull_meV_per_atom": 11, "magnetic_order": "none"}, "notes_on_the_results": {"notes": ["Without the coupling, neither edge is a threefold level that lies clear of the other bands, so no split-off energy is given."]}, "run_times": {"this_property": ["r²SCAN+SOC single point with band energies (18 atoms, 75 k-points, with a search for the band edges over many further k-points): 11 s on 16 vCPUs (AMD EPYC)."]}}